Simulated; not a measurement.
{"formula": "SnNb5Se8", "space_group": "C2/m", "property": "surface energy and work function", "of": {"face": "(2 0 1)", "terminations": ["Sn, with Se at 0.82 Å beneath it as cut", "Se, with Se at 0.13 Å and Nb at 0.45 Å beneath it as cut"]}, "method": {"name": "r²SCAN on a slab", "program": "dft", "known_error": "In our r²SCAN tests, work functions were 0.2 eV too low on average and up to 0.7 (37 faces of 16 crystals), and five elements' mean surface energies within 21% of measurement; compounds' are untested."}, "notes": ["The surface stress is rough: in our test on one face of a metal, it went from 0.8 to 1.9 N/m with the mesh and the thickness.", "The cut breaks 11.9 Nb–Se (2.72 to 2.80 Å), 9.9 Sn–Se (3.28 to 3.44 Å) and 4.0 Nb–Nb (3.43 Å) bonds per nm², for the two new faces together.", "The slab's two sides differ, so its energy and stress are their means, and any pair of numbers is in the order of the terminations.", "The slab is bare and stoichiometric. A learned potential (PET-OMat) chose its cut and starting positions, from which r²SCAN relaxed it, with its middle held. A reconstruction may have been missed, and no other thickness was tried.", "The values leave out spin–orbit coupling."], "caution": "Some of these results are doubtful; see the notes after them.", "structure": {"cell": {"a": 18.653, "b": 3.451, "c": 9.376, "beta": 103.19}, "sites": [["Sn", "2a", 0, 0, 0], ["Nb", "2d", 0, 0.5, 0.5], ["Nb", "4i", 0.1404, 0, 0.5015], ["Nb", "4i", 0.2128, 0, 0.8722], ["Se", "4i", 0.0691, 0, 0.6992], ["Se", "4i", 0.2597, 0, 0.3402], ["Se", "4i", 0.3493, 0, 0.9908], ["Se", "4i", 0.4146, 0, 0.6904]], "relaxed_in": "r²SCAN", "starting_structure": "a calculated one from the Materials Project", "slab": {"atoms": 28, "thickness_A": 11.6, "surface_cell": {"a": 3.45, "b": 14.76, "gamma": 83.3}}}, "values": {"mean_surface_energy_J_per_m2": 0.74, "work_function_eV": [4.0, 4.73], "mean_tensile_surface_stress_averaged_over_directions_N_per_m": 0.8, "outer_atoms_move_out_from_slab_middle_A": [{"Sn": -0.37}, {"Se": 0.15}]}, "ground_state": {"method": "r²SCAN", "program": "dft", "energy_above_hull_meV_per_atom": 115, "magnetic_order": "none"}, "notes_on_the_results": {"notes": ["Relaxed in a learned potential, the crystal itself gains a little by distorting, which may have lowered this surface energy by up to 0.06 J/m².", "The slab loses the crystal's weak moments, of up to 0.05 μB, so its energy is counted from the crystal without them. A run can lose moments even where they would lower its energy, so a slab with moments may be lower.", "Another cut of this face gives 0.67 J/m²."]}, "run_times": {"this_property": ["The learned potential PET-OMat, first guess at the structure, which DFT may not use (14 atoms): 9 s on 4 vCPUs (AMD EPYC).", "The learned potential PET-OMat, screening and relaxations of candidate slabs, 4 runs (at most 96 atoms): from 1.8 min (1 face) to 11 min (15 faces) on 16 vCPUs (AMD EPYC), summing to 18 min.", "r²SCAN relaxation in a fixed cell, 5 runs (spin-polarised, cell with vacuum): from 6.4 min (28 atoms, 33 k-points, 7 steps) to 11 min (70 atoms, 12 k-points, 9 steps) on 16 vCPUs, summing to 40 min.", "r²SCAN single point, 15 runs: from 47 s (14 atoms, 768 k-points) to 6.6 min (56 atoms, 32 k-points, spin-polarised, cell with vacuum) on 16 vCPUs (AMD EPYC), summing to 58 min.", "Together these used 31 vCPU-hours.", "These runs were for 4 cuts of its faces together."]}}